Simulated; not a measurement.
{"formula": "NiSiF6", "space_group": "R-3", "property": "quasiparticle band gap", "method": {"name": "G₀W₀ from r²SCAN, without phonons or spin–orbit coupling, but for the values that name the coupling", "program": "VASP 6.6.1", "known_error": "In our tests on 16 magnetic insulators of 3d metals, G₀W₀ from r²SCAN missed the measured gap, mostly an optical one, by 0.35 eV on average and by 1.1 at worst, and was usually too narrow. Our tests of G₀W₀ on magnets broadened the response by 0.4 eV, and not by 0.1 as here, and didn't use VASP's spectral method."}, "notes": ["The d orbitals of Ni are filled as in the ground state, but neither r²SCAN nor G₀W₀ has a U.", "The least direct gap is taken within one spin.", "Excitations within a partly filled d shell can absorb light far below this gap.", "VASP gives the quasiparticle levels, in the ground state's magnetic order, and our own scripts extrapolate them in k-points and basis and interpolate them between k-points.", "Coordinates of k are in the reciprocal axes of the conventional cell.", "The remaining notes are on the crystal's structure and ground state.", "r²SCAN+U can choose the wrong magnetic order, or give one to a crystal that really has none."], "caution": "Some of these results are doubtful; see the notes after them.", "structure": {"cell": {"a": 4.828, "c": 12.817}, "sites": [["Ni", "3a", 0, 0, 0], ["Si", "3b", 0, 0, 0.5], ["F", "18f", 0.0329, 0.397, 0.2428]], "relaxed_in": "r²SCAN+U (U = 2.4 eV on Ni)", "starting_structure": "a calculated one from the Alexandria database"}, "values": {"band_gap_eV": 8.21, "gap_type": "indirect, but nearly direct", "valence_top_at": "near k = (0.11, 0.22, 1.22)", "conduction_bottom_at": "zone-boundary point k = (0, 0.5, 1)", "least_direct_gap_eV": 8.23, "least_direct_gap_at": "zone-boundary point k = (0, 0.5, 1)", "numerical_error_eV": 0.08, "band_gap_with_spin_orbit_eV": 8.2, "band_gap_in_r²SCAN_eV": 3.45, "distance_between_the_two_spins'_valence_tops_eV": 0.99, "distance_between_the_two_spins'_conduction_bottoms_eV": 1.28, "quasiparticle_weight_at_valence_top": 0.77, "quasiparticle_weight_at_conduction_bottom": 0.78}, "ground_state": {"method": "r²SCAN+U", "program": "our DFT code", "energy_above_hull_meV_per_atom": 0, "band_gap_eV": 5.24, "magnetic_order": "ferromagnetic", "kind_of_order_is_decided_in_this_method": false}, "notes_on_the_results": {"notes": ["Both edges belong to the minority spin.", "Other k-points, in another valley or along a flat band, lie so near an edge in energy that whether the gap is direct is too close to tell.", "The valence top of the minority spin lies 0.99 eV above the other spin's, and the conduction bottom of the minority spin lies 1.28 eV below the other spin's. The two bottoms lie 1.77 eV apart in r²SCAN+U and 2.49 eV apart in r²SCAN.", "By their charge within the atoms' spheres, at the nearest k-points that were calculated, the states at the top are 85% Ni d, and those at the bottom 86% Ni d. Those at the other spin's bottom are 18% F s, 15% Ni s and 12% Si s. At the other spin's bottom, most of the charge lies between the spheres. In these runs r²SCAN's own gap is 3.45 eV. The electrons' permittivity ε∞, in the RPA on r²SCAN's orbitals, is 2.1 on the finest mesh. The quasiparticles' weights Z are 0.77 at the top and 0.78 at the bottom.", "Convergence: meshes of 8 and 16 k-points, with the screening and the empty bands cut off at 100 eV, put the two edge states 9.11 eV apart. Extrapolating the mesh changes that by +0.01 eV, and extrapolating the basis by −0.91 eV. These steps are numerical, and only their sum is G₀W₀'s gap. The basis's effect was found on a coarse mesh, with cutoffs of up to 400 eV, and carried to these states by a fit on their orbitals. The gap's numerical error is about ±0.08 eV, mostly from the basis. The error of the conduction bottoms' distance is about ±0.11 eV.", "With spin–orbit coupling and the spins along c, the gap is 8.20 eV and the two spins' conduction bottoms lie 1.30 eV apart. The shifts are those of like states in self-consistent r²SCAN+U, at the edges' k-points and others near them in energy. That run has a U of 4 eV, starts from the collinear filling of the d orbitals, and tries no other.", "The main G₀W₀ runs broaden the response by 0.1 eV, on 512 frequencies, and find the self-energy by VASP's spectral method, with their GW step on an unpatched build. Those for the basis's effect, of which only the differences are used, broaden it by 0.4 eV, on 128, with the same method and build. The numerical error has no term for either broadening, which can leave the gap too wide where the starting gap is narrow.", "The remaining notes are on the crystal's structure and ground state.", "The magnetic order is undecided, since the lowest states are too close to rank with confidence.", "The gap depends on the order: in r²SCAN+U and on the same k-points, another state, with opposed spins and no net moment, has a gap that is 0.18 eV wider."]}, "run_times": {"this_property": ["Our DFT code, r²SCAN+U single point with band energies (8 atoms, 8×8×8 k-mesh, bands at 2 k-points, spin-polarised): 22 s on 4 vCPUs (Intel Xeon)."]}}